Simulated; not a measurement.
{"formula": "LiAcNp2N4", "space_group": "Cmcm", "property": "Mössbauer parameters", "of": {"nucleus": "237Np"}, "method": {"name": "r²SCAN", "program": "dft", "known_error": "In our tests its isomer shifts missed 6 measured ones by 6 mm/s on average, of a range of 92."}, "notes": ["The parameters are for atoms at rest. They are calculated with harder PAW data than usual. Velocities are for the γ ray of 59.54 keV. The coupling is eQVzz, for the ground level's tabulated quadrupole moment Q of +3886 mb (Stone, IAEA, INDC(NDS)-0833, 2021).", "The isomer shift is against NpAl₂, from the density at the nucleus by a straight line that is fitted to the measured shifts of 6 sites. So few sites, of which only one is in a metal, make the known error itself unsure. The one of Np(VI) was missed by 16 mm/s when it was left out of the fit. We haven't compared this nucleus's calculated couplings with measured ones.", "Spin–orbit coupling is left out, which can move the gradients at and beside Np. In our tests it moved some heavy elements' by next to nothing, and Bi's in Bi₂Se₃ by over half.", "The gradients are those of the magnetic state, whose order, uneven filling of the orbitals or slight distortion can give a site a gradient or an asymmetry that the structure's symmetry forbids.", "The remaining notes are on the crystal's structure and ground state.", "A partly filled 5f shell has several states in r²SCAN, and a calculation can end in one that is up to 0.1 eV per atom above the lowest, with another gap and another ranking of the magnetic orders. In our tests, r²SCAN's volumes for metals with moments on uranium, plutonium or americium ran from 6% too small to 15% too large.", "The ground state's moments on neptunium are the spins alone, without the orbital moments that spin–orbit coupling brings. The real moments on neptunium, and their order, may be quite different, and in many such metals they vanish.", "DFT can miss strong correlation in the 5f bands of neptunium, so the real states at the Fermi level may be quite different.", "r²SCAN can give a metal moments that are too large, or that the real one lacks, and can choose the wrong order."], "caution": "The crystal's structure or ground state is in some doubt; see the notes after the results.", "values": {"sites": {"Np": {"isomer_shift_mm_per_s": -12, "quadrupole_coupling_mm_per_s": null}}}, "structure": {"cell": {"a": 3.578, "b": 11.611, "c": 11.487}, "sites": [["Li", "4c", 0, 0.1673, 0.25], ["Ac", "4c", 0, 0.8957, 0.25], ["Np", "8f", 0, 0.3683, 0.5583], ["N", "4a", 0, 0, 0], ["N", "4c", 0, 0.5674, 0.25], ["N", "8f", 0, 0.2635, 0.1079]], "relaxed_in": "r²SCAN", "starting_structure": "a calculated one from the Alexandria database"}, "ground_state": {"method": "r²SCAN", "program": "dft", "energy_above_hull_meV_per_atom": 0, "magnetic_order": "antiferromagnetic"}, "notes_on_the_results": {"notes": ["At Np the calculation gives a quadrupole coupling eQVzz of +44.78 mm/s, from Vzz = +22.9 at 80° to its shortest bond (to N) and η = 0.34, with Vzz in 10²¹ V/m².", "No quadrupole coupling is given as a value, since the f shell may be partly filled, and this calculation can't be relied on for which of its orbitals are filled.", "No hyperfine field is given, since at Np it usually comes mostly from the 5f electrons' orbital moment, which needs spin–orbit coupling.", "The remaining notes are on the crystal's structure and ground state.", "The ground state's bands, in r²SCAN, touch or overlap only slightly, and that functional can close a real gap.", "Spin–orbit coupling takes the ground state's density of states at the Fermi level from 0.10 to 0.13 per eV per atom."]}, "run_times": {"this_property": ["r²SCAN single point with electric field gradients, 2 runs (32 atoms, spin-polarised, 800 eV cutoff): 3.1 min (108 k-points) and 6.4 min (224 k-points) on 16 vCPUs (AMD EPYC)."]}}